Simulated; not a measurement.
{"series": "Loss of X from SiEtX3 as a radical, in the gas", "what_changes": "the ligand X", "about": "These values are gathered from the members' own records, and the series may have further members that aren't given here. A pair of members is compared in the methods that have both. The methods disagree on it if two put it in opposite orders, each by more than any stated margin, and it's otherwise too close to tell if one is within that margin. Signs are counted likewise. A percentage is null where the mean size is within the margin. Agreement between methods doesn't show that they're right.", "quantities": [{"quantity": "the reaction's enthalpy at 298 K, in kJ/mol", "methods_and_checks": ["Single points, in Gaussian bases, on PBE0-D3(BJ) structures, with shared vibrational and spin–orbit terms. CCSD(T) is in a triple-zeta basis, with MP2's correction to quadruple zeta. A member may never have been made. The check that follows covers only the members that are marked as within it. On 36 measured main-group bond enthalpies (nearly all to H, halogens or alkyls, and none of them to Ga or In), ωB97M-V is off by a mean of 10 kJ/mol (3.1%), and passes the marks that were set beforehand."], "members": [{"member": "SiH3Et (X = H)", "note": "It's within the check.", "ωB97M-V": 390.5, "PBE0-D3(BJ)": 367.3, "r²SCAN-D4": 368.7, "ωB97M(2)": 389.3, "CCSD(T)": 386.9}, {"member": "SiMe3Et (X = Me)", "note": "It's within the check.", "ωB97M-V": 395.4, "PBE0-D3(BJ)": 372.0, "r²SCAN-D4": 356.1, "ωB97M(2)": 392.6, "CCSD(T)": 383.8}, {"member": "SiEtF3 (X = F)", "note": "It's within the check.", "ωB97M-V": 684.4, "PBE0-D3(BJ)": 656.2, "r²SCAN-D4": 666.8, "ωB97M(2)": 680.3, "CCSD(T)": 687.4}, {"member": "SiEtCl3 (X = Cl)", "note": "It's within the check.", "ωB97M-V": 475.5, "PBE0-D3(BJ)": 456.4, "r²SCAN-D4": 455.5, "ωB97M(2)": 470.7, "CCSD(T)": 463.8}, {"member": "SiEt(NMe2)3 (X = NMe2, dimethylamido)", "ωB97M-V": 413.9, "PBE0-D3(BJ)": 383.0, "r²SCAN-D4": 366.7, "ωB97M(2)": 413.0, "CCSD(T)": 409.1}, {"member": "SiEt(OMe)3 (X = OMe, methoxo)", "ωB97M-V": 510.6, "PBE0-D3(BJ)": 477.6, "r²SCAN-D4": 472.8, "ωB97M(2)": 511.4, "CCSD(T)": 515.7}], "agreement": {"margin": 4.0, "all methods": {"on_each_member's_sign": {"agree": 6, "disagree": 0}, "on_each_pair's_order": {"agree": 13, "disagree": 1, "too_close_to_tell": 1}}, "PBE0-D3(BJ) against ωB97M-V": {"on_each_member's_sign": {"agree": 6, "disagree": 0}, "on_each_pair's_order": {"agree": 15, "disagree": 0}, "mean_difference": -26.3, "mean_absolute_difference_as_percent_of_the_mean_size": 5.5, "mean_absolute_difference_in_changes_between_members_as_percent_of_their_mean_size": 5.2}, "r²SCAN-D4 against ωB97M-V": {"on_each_member's_sign": {"agree": 6, "disagree": 0}, "on_each_pair's_order": {"agree": 13, "disagree": 1, "too_close_to_tell": 1}, "mean_difference": -30.6, "mean_absolute_difference_as_percent_of_the_mean_size": 6.4, "mean_absolute_difference_in_changes_between_members_as_percent_of_their_mean_size": 11.8}, "ωB97M(2) against ωB97M-V": {"on_each_member's_sign": {"agree": 6, "disagree": 0}, "on_each_pair's_order": {"agree": 14, "disagree": 0, "too_close_to_tell": 1}, "mean_difference": -2.17, "mean_absolute_difference_as_percent_of_the_mean_size": 0.5, "mean_absolute_difference_in_changes_between_members_as_percent_of_their_mean_size": 2.1}, "CCSD(T) against ωB97M-V": {"on_each_member's_sign": {"agree": 6, "disagree": 0}, "on_each_pair's_order": {"agree": 14, "disagree": 0, "too_close_to_tell": 1}, "mean_difference": -3.93, "mean_absolute_difference_as_percent_of_the_mean_size": 1.4, "mean_absolute_difference_in_changes_between_members_as_percent_of_their_mean_size": 6.9}}}, {"quantity": "the length of the bond that breaks, in Å", "methods_and_checks": ["Relaxed in PBE0-D3(BJ), in the DFT code. On 33 measured gas-phase bond lengths, PBE0-D3(BJ) is off by a mean of 0.009 Å (0.5%), and passes the marks that were set beforehand."], "members": [{"member": "SiH3Et (X = H)", "PBE0-D3(BJ)": 1.489}, {"member": "SiMe3Et (X = Me)", "PBE0-D3(BJ)": 1.876}, {"member": "SiEtF3 (X = F)", "PBE0-D3(BJ)": 1.58}, {"member": "SiEtCl3 (X = Cl)", "PBE0-D3(BJ)": 2.042}, {"member": "SiEt(NMe2)3 (X = NMe2, dimethylamido)", "PBE0-D3(BJ)": 1.728}, {"member": "SiEt(OMe)3 (X = OMe, methoxo)", "PBE0-D3(BJ)": 1.642}]}]}